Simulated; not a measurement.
{"material": "amorphous Al₀.₇Ti₀.₃O₁.₆₅ on Ge", "family": "amorphous insulators on silicon, germanium and other cubic channels", "design": {"channel": "Ge", "host": "Al", "guest": "Ti", "share": 0.3, "nitrogen": 0}, "what": "one periodic stack of amorphous Al₀.₇Ti₀.₃O₁.₆₅ and Ge(001), with two interfaces", "formula": "Al38Ti16Ge88O105", "method": "A stack is periodic, with two abrupt interfaces on Ge(001), and has no native oxide, interlayer, hydrogen or fixed charge. The insulator has just enough extra anions to take the electrons of the faces' cut bonds. The insulator was melted and quenched between the faces by the learned potential PET-MAD, with every mass set to 25 u, under restraints that keep the channel whole, its back bonds free of anions, the anions apart and the film unpolarised. Then r²SCAN relaxed it for up to about eight steps at one k-point, with the channel's inner planes held, and lined up the two sides by the potentials at their atoms. The insulator's edges are medians over 6 cells of the glass alone, which PET-MAD quenched and r²SCAN relaxed. They are from PBE0 with 1/ε∞ of exact exchange, in one snapshot of PET-MAD's zero-point and 300 K vibrations. The channel's edges are HSE06's at r²SCAN's lattice, with the valence edge raised as spin–orbit coupling raises r²SCAN's. The code is our DFT code, but for the channel's lattice and spin–orbit shift and the glass's ε∞, which are VASP's.", "check_against_measurements": {"summary": "This method failed its check, against internal photoemission from one group on 12 channels and photoemission from seven groups on silicon. Between channels, a change in the insulator's conduction edge over the channel's valence edge was 0.68 eV off (root mean square), where 0.5 was allowed and predicting no change gives 0.70. A change of insulator was 0.69 eV off for electrons, against 0.64, and 0.87 for holes, against 0.92. Without silica, both were about twice as far off as predicting no change. Against internal photoemission, the conduction edges of insulators other than silica lay 0.5 eV too low on silicon, on average, and 0.5 eV too high on germanium. Barriers for holes were 0.7 eV too high on average, and Al₂O₃'s and HfO₂'s on silicon 0.9 to 2.3 eV too high. Nine of the alloy channels weren't compared, SiGe among them. The channel's gap, which the barrier for electrons subtracts, is unchecked, as are the density, the permittivity and the bonds.", "properties": {}}, "caveats": ["The potential feels no long-range field, and it sets where the ions near the interface end up, and so the interface's dipole. Melting eight pairs again in r²SCAN moved their mean barriers by up to 0.7 eV, and the standard errors leave that out.", "A stack has a gap if r²SCAN gives it over 0.3 eV at its one k-point. The others are averaged in, and the mean is unsound if they are the majority.", "By our own rule, a cell is partly crystallised if its cations' strongest Bragg peak is over half a perfect crystal's. Glassy ones have 0.15 to 0.4 of it, and some lie between.", "The hybrid's gaps of these glasses can miss those of real films by about 2 eV either way. Silica's is 9.9 eV against a measured 8.9 (Afanas'ev and Stesmans, 2000)."], "against_photoemission": "This very pair wasn't compared. In the check's Al₂O₃ on Ge, the insulator's conduction edge over the channel's valence edge is 0.58 eV above one group's measured value, and the barrier for holes is 0.48 eV above what follows from that group's gap of the insulator. This design may miss by another amount.", "this_stack": {"electron_barrier_ev": 1.762, "hole_barrier_ev": 3.684, "r2scan_gap_at_one_k_point_ev": 0.76}, "mean_of_all_stacks": {"electron_barrier_ev": 2.019, "hole_barrier_ev": 3.42, "percent_with_a_gap": 90.0}, "partly_crystallised": false, "strongest_bragg_peak_of_the_cations": 0.177, "mean_atom_of_the_channel_faces": {"bonds_to_insulator_anions": 2.125, "bonds_to_insulator_cations": 0.062, "bonds_along_the_face": 0.0, "share_with_under_four_bonds": 0.0}, "largest_force_left_ev_angstrom": 0.166, "quench_ps": 14.4, "structure_from_learned_potential": {"lattice_angstrom": [[11.361, 0.0, 0.0], [0.0, 11.361, 0.0], [0.0, 0.0, 31.112]], "sites_fractional": [["Ge", 0.0528, 0.0144, 0.4572], ["Ge", 0.2588, 0.2287, 0.4633], ["Ge", 0.9857, 0.4918, 0.4614], ["Ge", 0.2798, 0.7768, 0.4521], ["Ge", 0.4898, 0.9773, 0.4492], ["Ge", 0.7863, 0.2493, 0.4635], ["Ge", 0.5179, 0.5163, 0.4444], ["Ge", 0.7168, 0.7405, 0.4553], ["Ge", 0.133, 0.3736, 0.4186], ["Ge", 0.3807, 0.1271, 0.4099], ["Ge", 0.1435, 0.8812, 0.4062], ["Ge", 0.3763, 0.6312, 0.4059], ["Ge", 0.6385, 0.3619, 0.413], ["Ge", 0.8953, 0.115, 0.4147], ["Ge", 0.6243, 0.8718, 0.4039], ["Ge", 0.8787, 0.6341, 0.4153], ["Ge", 0.0062, 0.2538, 0.3682], ["Ge", 0.2578, 0.0091, 0.3624], ["Ge", 0.0038, 0.7545, 0.3672], ["Ge", 0.2464, 0.4986, 0.3672], ["Ge", 0.5055, 0.2515, 0.3659], ["Ge", 0.7562, 0.0047, 0.3665], ["Ge", 0.4997, 0.7496, 0.3609], ["Ge", 0.756, 0.5024, 0.3677], ["Ge", 0.125, 0.125, 0.3195], ["Ge", 0.375, 0.375, 0.3195], ["Ge", 0.125, 0.625, 0.3195], ["Ge", 0.375, 0.875, 0.3195], ["Ge", 0.625, 0.125, 0.3195], ["Ge", 0.875, 0.375, 0.3195], ["Ge", 0.625, 0.625, 0.3195], ["Ge", 0.875, 0.875, 0.3195], ["Ge", 0.0, 0.0, 0.2739], ["Ge", 0.25, 0.25, 0.2739], ["Ge", 0.0, 0.5, 0.2739], ["Ge", 0.25, 0.75, 0.2739], ["Ge", 0.5, 0.0, 0.2739], ["Ge", 0.75, 0.25, 0.2739], ["Ge", 0.5, 0.5, 0.2739], ["Ge", 0.75, 0.75, 0.2739], ["Ge", 0.125, 0.375, 0.2282], ["Ge", 0.375, 0.125, 0.2282], ["Ge", 0.125, 0.875, 0.2282], ["Ge", 0.375, 0.625, 0.2282], ["Ge", 0.625, 0.375, 0.2282], ["Ge", 0.875, 0.125, 0.2282], ["Ge", 0.625, 0.875, 0.2282], ["Ge", 0.875, 0.625, 0.2282], ["Ge", 0.0, 0.25, 0.1826], ["Ge", 0.25, 0.0, 0.1826], ["Ge", 0.0, 0.75, 0.1826], ["Ge", 0.25, 0.5, 0.1826], ["Ge", 0.5, 0.25, 0.1826], ["Ge", 0.75, 0.0, 0.1826], ["Ge", 0.5, 0.75, 0.1826], ["Ge", 0.75, 0.5, 0.1826], ["Ge", 0.125, 0.125, 0.1369], ["Ge", 0.375, 0.375, 0.1369], ["Ge", 0.125, 0.625, 0.1369], ["Ge", 0.375, 0.875, 0.1369], ["Ge", 0.625, 0.125, 0.1369], ["Ge", 0.875, 0.375, 0.1369], ["Ge", 0.625, 0.625, 0.1369], ["Ge", 0.875, 0.875, 0.1369], ["Ge", 0.9997, 0.007, 0.0919], ["Ge", 0.2543, 0.2498, 0.0891], ["Ge", 0.9975, 0.4991, 0.0881], ["Ge", 0.2505, 0.7501, 0.09], ["Ge", 0.4925, 0.0099, 0.0896], ["Ge", 0.7459, 0.2565, 0.0876], ["Ge", 0.4969, 0.5006, 0.0913], ["Ge", 0.7428, 0.7511, 0.0922], ["Ge", 0.1298, 0.3753, 0.0426], ["Ge", 0.366, 0.122, 0.0378], ["Ge", 0.1324, 0.8893, 0.0477], ["Ge", 0.3723, 0.6204, 0.0442], ["Ge", 0.6088, 0.3786, 0.0414], ["Ge", 0.8836, 0.1343, 0.0441], ["Ge", 0.6124, 0.8733, 0.0478], ["Ge", 0.8592, 0.6247, 0.0457], ["Ge", 0.0328, 0.2309, 0.9952], ["Ge", 0.2227, 0.9992, 0.9829], ["Ge", 0.9873, 0.7666, 0.0116], ["Ge", 0.2653, 0.4855, 0.9934], ["Ge", 0.4761, 0.2709, 0.9887], ["Ge", 0.7668, 0.9821, 0.0092], ["Ge", 0.4778, 0.7582, 0.9955], ["Ge", 0.7031, 0.5356, 0.9974], ["O", 0.2229, 0.2341, 0.5873], ["O", 0.3272, 0.5697, 0.6508], ["O", 0.4468, 0.3992, 0.6869], ["O", 0.5419, 0.2542, 0.9385], ["Ti", 0.6038, 0.0354, 0.8286], ["Al", 0.7708, 0.538, 0.6097], ["O", 0.5818, 0.8709, 0.5729], ["O", 0.0724, 0.8917, 0.8517], ["O", 0.3349, 0.545, 0.751], ["O", 0.7932, 0.1747, 0.6198], ["O", 0.5963, 0.0338, 0.4856], ["O", 0.4306, 0.4749, 0.4883], ["Ti", 0.2607, 0.5226, 0.6021], ["Ti", 0.8415, 0.7227, 0.7618], ["O", 0.6435, 0.4028, 0.8654], ["O", 0.887, 0.6118, 0.6392], ["Al", 0.5439, 0.3862, 0.6422], ["O", 0.5296, 0.5941, 0.8172], ["O", 0.1866, 0.2283, 0.8105], ["O", 0.9377, 0.0054, 0.9083], ["O", 0.7572, 0.6812, 0.5819], ["O", 0.0004, 0.045, 0.68], ["Ti", 0.896, 0.3887, 0.748], ["O", 0.174, 0.3581, 0.887], ["Al", 0.5113, 0.9811, 0.6052], ["O", 0.9025, 0.4526, 0.886], ["O", 0.0503, 0.6134, 0.8508], ["O", 0.9896, 0.3095, 0.9501], ["O", 0.534, 0.1226, 0.7275], ["Ti", 0.6382, 0.0004, 0.7096], ["O", 0.6082, 0.8581, 0.8337], ["O", 0.333, 0.764, 0.9635], ["O", 0.629, 0.6141, 0.4636], ["O", 0.3874, 0.8777, 0.4743], ["O", 0.2225, 0.9673, 0.7902], ["Al", 0.1067, 0.6642, 0.5314], ["Al", 0.0304, 0.2134, 0.8076], ["O", 0.6927, 0.0204, 0.7714], ["O", 0.5871, 0.2055, 0.8346], ["O", 0.5415, 0.0379, 0.8871], ["O", 0.1211, 0.1174, 0.9722], ["O", 0.8104, 0.3458, 0.7954], ["Al", 0.0784, 0.3875, 0.6639], ["Al", 0.1064, 0.1612, 0.6128], ["Al", 0.3248, 0.4946, 0.6993], ["O", 0.4326, 0.4285, 0.8833], ["O", 0.7818, 0.2374, 0.9044], ["Al", 0.6665, 0.328, 0.8133], ["Al", 0.9312, 0.9002, 0.6812], ["O", 0.1737, 0.7284, 0.4869], ["O", 0.0326, 0.5405, 0.5105], ["O", 0.9347, 0.8673, 0.624], ["O", 0.9779, 0.0757, 0.7917], ["Ti", 0.9084, 0.6214, 0.8702], ["O", 0.1688, 0.9197, 0.5706], ["O", 0.585, 0.043, 0.6506], ["O", 0.2363, 0.5481, 0.9403], ["O", 0.3316, 0.749, 0.8093], ["O", 0.0971, 0.8846, 0.7124], ["Al", 0.6325, 0.1752, 0.6252], ["Al", 0.9453, 0.6021, 0.6925], ["O", 0.0348, 0.335, 0.7703], ["O", 0.0006, 0.0975, 0.5783], ["Al", 0.1862, 0.7212, 0.9444], ["O", 0.696, 0.8053, 0.5073], ["Ti", 0.0162, 0.9228, 0.5616], ["O", 0.1456, 0.8938, 0.9439], ["O", 0.198, 0.0834, 0.8861], ["O", 0.6868, 0.7317, 0.7631], ["Al", 0.2283, 0.2226, 0.8644], ["Al", 0.6217, 0.7242, 0.9201], ["O", 0.9865, 0.2222, 0.8621], ["Al", 0.3981, 0.8773, 0.6886], ["O", 0.6837, 0.6297, 0.8797], ["O", 0.6948, 0.0441, 0.965], ["O", 0.6291, 0.4969, 0.6228], ["O", 0.3894, 0.0654, 0.5806], ["O", 0.9936, 0.7502, 0.5575], ["O", 0.802, 0.2268, 0.5247], ["O", 0.6195, 0.0872, 0.5736], ["O", 0.9236, 0.7363, 0.909], ["O", 0.9023, 0.8741, 0.7793], ["O", 0.3213, 0.0032, 0.7103], ["O", 0.3927, 0.896, 0.6319], ["Ti", 0.6659, 0.976, 0.5353], ["O", 0.826, 0.6841, 0.8223], ["Al", 0.0165, 0.347, 0.8975], ["Al", 0.7882, 0.3857, 0.5335], ["Al", 0.85, 0.1309, 0.5685], ["O", 0.6135, 0.662, 0.9746], ["O", 0.0233, 0.2472, 0.6484], ["Al", 0.3797, 0.7846, 0.9067], ["O", 0.3613, 0.9112, 0.8726], ["O", 0.8929, 0.7592, 0.7045], ["O", 0.0983, 0.6339, 0.6963], ["O", 0.2187, 0.6376, 0.5674], ["O", 0.3478, 0.2378, 0.5099], ["Al", 0.3452, 0.901, 0.8162], ["Ti", 0.5027, 0.4835, 0.5411], ["O", 0.1409, 0.1316, 0.4776], ["O", 0.0086, 0.941, 0.5033], ["O", 0.4794, 0.6666, 0.898], ["O", 0.3151, 0.7633, 0.7086], ["Al", 0.0939, 0.9755, 0.8989], ["O", 0.5182, 0.8437, 0.9419], ["Ti", 0.2059, 0.2834, 0.7496], ["O", 0.8458, 0.4373, 0.5789], ["O", 0.4494, 0.0097, 0.7976], ["Al", 0.1611, 0.0257, 0.696], ["O", 0.7329, 0.4723, 0.9486], ["O", 0.513, 0.2685, 0.6052], ["Ti", 0.0732, 0.911, 0.796], ["O", 0.8786, 0.5639, 0.7464], ["O", 0.6272, 0.2777, 0.6734], ["Ti", 0.1707, 0.7418, 0.7271], ["O", 0.7183, 0.8533, 0.9141], ["O", 0.366, 0.2405, 0.7504], ["Ti", 0.5256, 0.2888, 0.7232], ["Al", 0.2797, 0.9733, 0.6041], ["Al", 0.1857, 0.6856, 0.8376], ["O", 0.958, 0.4425, 0.6912], ["O", 0.0733, 0.6781, 0.9782], ["Al", 0.6133, 0.9647, 0.9286], ["Al", 0.6344, 0.7333, 0.5543], ["Al", 0.8359, 0.0087, 0.793], ["O", 0.5213, 0.6351, 0.5498], ["O", 0.2022, 0.388, 0.7015], ["Al", 0.3677, 0.0531, 0.8974], ["O", 0.6393, 0.4132, 0.5272], ["O", 0.2756, 0.5501, 0.8389], ["O", 0.3523, 0.0274, 0.9525], ["O", 0.3776, 0.2, 0.8753], ["O", 0.7782, 0.05, 0.8443], ["Al", 0.8973, 0.7301, 0.6021], ["O", 0.8545, 0.2483, 0.7168], ["O", 0.3775, 0.4189, 0.5743], ["Al", 0.3944, 0.0838, 0.7509], ["O", 0.3639, 0.376, 0.9743], ["O", 0.8788, 0.8736, 0.9834], ["O", 0.1158, 0.7467, 0.7859], ["Al", 0.546, 0.538, 0.8717], ["O", 0.5438, 0.879, 0.7081], ["Al", 0.2825, 0.4774, 0.8899], ["Al", 0.8644, 0.1293, 0.8829], ["Al", 0.8679, 0.8699, 0.9255], ["O", 0.2329, 0.7305, 0.8903], ["Ti", 0.367, 0.2357, 0.5688], ["Al", 0.5098, 0.2833, 0.884], ["Ti", 0.6544, 0.714, 0.8214], ["Al", 0.3802, 0.6023, 0.7992], ["O", 0.1292, 0.4508, 0.6174], ["O", 0.7968, 0.9988, 0.6904], ["O", 0.8205, 0.989, 0.548], ["O", 0.1929, 0.0534, 0.6404], ["O", 0.8605, 0.3937, 0.4791], ["O", 0.5903, 0.364, 0.766], ["Al", 0.7661, 0.3859, 0.9052], ["O", 0.1536, 0.1587, 0.7263], ["Ti", 0.8869, 0.1573, 0.673]]}, "structure_after_r2scan": {"lattice_angstrom": [[11.361, 0.0, 0.0], [0.0, 11.361, 0.0], [0.0, 0.0, 31.112]], "sites_fractional": [["Ge", 0.0461, 0.0107, 0.4555], ["Ge", 0.2489, 0.2217, 0.4634], ["Ge", 0.9808, 0.4869, 0.4618], ["Ge", 0.2776, 0.7734, 0.4532], ["Ge", 0.4846, 0.9725, 0.4493], ["Ge", 0.785, 0.2492, 0.463], ["Ge", 0.5163, 0.5112, 0.4445], ["Ge", 0.7098, 0.7322, 0.4559], ["Ge", 0.1289, 0.371, 0.4194], ["Ge", 0.3765, 0.1242, 0.4111], ["Ge", 0.1418, 0.8764, 0.4067], ["Ge", 0.3755, 0.6279, 0.4069], ["Ge", 0.6356, 0.3579, 0.4136], ["Ge", 0.8915, 0.1141, 0.4143], ["Ge", 0.6211, 0.8679, 0.4051], ["Ge", 0.8757, 0.6306, 0.4164], ["Ge", 0.005, 0.2524, 0.3677], ["Ge", 0.2553, 0.0061, 0.3624], ["Ge", 0.001, 0.7513, 0.3668], ["Ge", 0.2449, 0.4967, 0.367], ["Ge", 0.5025, 0.2483, 0.3658], ["Ge", 0.7527, 0.0016, 0.3662], ["Ge", 0.4971, 0.7473, 0.3609], ["Ge", 0.7539, 0.4996, 0.3679], ["Ge", 0.125, 0.125, 0.3195], ["Ge", 0.375, 0.375, 0.3195], ["Ge", 0.125, 0.625, 0.3195], ["Ge", 0.375, 0.875, 0.3195], ["Ge", 0.625, 0.125, 0.3195], ["Ge", 0.875, 0.375, 0.3195], ["Ge", 0.625, 0.625, 0.3195], ["Ge", 0.875, 0.875, 0.3195], ["Ge", 0.0, 0.0, 0.2739], ["Ge", 0.25, 0.25, 0.2739], ["Ge", 0.0, 0.5, 0.2739], ["Ge", 0.25, 0.75, 0.2739], ["Ge", 0.5, 0.0, 0.2739], ["Ge", 0.75, 0.25, 0.2739], ["Ge", 0.5, 0.5, 0.2739], ["Ge", 0.75, 0.75, 0.2739], ["Ge", 0.125, 0.375, 0.2282], ["Ge", 0.375, 0.125, 0.2282], ["Ge", 0.125, 0.875, 0.2282], ["Ge", 0.375, 0.625, 0.2282], ["Ge", 0.625, 0.375, 0.2282], ["Ge", 0.875, 0.125, 0.2282], ["Ge", 0.625, 0.875, 0.2282], ["Ge", 0.875, 0.625, 0.2282], ["Ge", 0.0, 0.25, 0.1826], ["Ge", 0.25, 0.0, 0.1826], ["Ge", 0.0, 0.75, 0.1826], ["Ge", 0.25, 0.5, 0.1826], ["Ge", 0.5, 0.25, 0.1826], ["Ge", 0.75, 0.0, 0.1826], ["Ge", 0.5, 0.75, 0.1826], ["Ge", 0.75, 0.5, 0.1826], ["Ge", 0.125, 0.125, 0.1369], ["Ge", 0.375, 0.375, 0.1369], ["Ge", 0.125, 0.625, 0.1369], ["Ge", 0.375, 0.875, 0.1369], ["Ge", 0.625, 0.125, 0.1369], ["Ge", 0.875, 0.375, 0.1369], ["Ge", 0.625, 0.625, 0.1369], ["Ge", 0.875, 0.875, 0.1369], ["Ge", 0.001, 0.0052, 0.0923], ["Ge", 0.2553, 0.2484, 0.0896], ["Ge", 0.9958, 0.499, 0.0892], ["Ge", 0.2504, 0.749, 0.0906], ["Ge", 0.4942, 0.008, 0.09], ["Ge", 0.7476, 0.2539, 0.0887], ["Ge", 0.4982, 0.4977, 0.0919], ["Ge", 0.743, 0.749, 0.0923], ["Ge", 0.126, 0.3727, 0.0444], ["Ge", 0.3629, 0.1144, 0.0388], ["Ge", 0.1302, 0.8851, 0.0476], ["Ge", 0.371, 0.6157, 0.0454], ["Ge", 0.6086, 0.3715, 0.0425], ["Ge", 0.8818, 0.1297, 0.0445], ["Ge", 0.6128, 0.8708, 0.0477], ["Ge", 0.8563, 0.6196, 0.0454], ["Ge", 0.0306, 0.227, 0.9975], ["Ge", 0.219, 0.9944, 0.9845], ["Ge", 0.985, 0.7615, 0.0136], ["Ge", 0.2649, 0.4767, 0.9963], ["Ge", 0.4741, 0.2619, 0.9918], ["Ge", 0.7684, 0.9759, 0.0094], ["Ge", 0.4812, 0.7495, 0.9978], ["Ge", 0.7019, 0.5252, 0.9985], ["O", 0.2124, 0.22, 0.5897], ["O", 0.3158, 0.5477, 0.6508], ["O", 0.432, 0.3858, 0.6923], ["O", 0.5359, 0.2452, 0.9405], ["Ti", 0.6006, 0.0261, 0.8298], ["Al", 0.7578, 0.525, 0.6122], ["O", 0.5735, 0.8596, 0.5735], ["O", 0.1043, 0.8596, 0.8487], ["O", 0.3035, 0.5592, 0.7499], ["O", 0.7813, 0.1642, 0.6219], ["O", 0.5877, 0.0287, 0.4875], ["O", 0.4209, 0.4683, 0.4866], ["Ti", 0.2456, 0.5069, 0.6021], ["Ti", 0.8405, 0.711, 0.763], ["O", 0.6333, 0.3896, 0.8673], ["O", 0.8767, 0.6044, 0.6389], ["Al", 0.5329, 0.3742, 0.6477], ["O", 0.5157, 0.5842, 0.8174], ["O", 0.177, 0.2212, 0.812], ["O", 0.9422, 0.9842, 0.9042], ["O", 0.7426, 0.6626, 0.5807], ["O", 0.988, 0.0111, 0.6831], ["Ti", 0.8857, 0.3766, 0.7471], ["O", 0.1679, 0.3492, 0.8881], ["Al", 0.5009, 0.9715, 0.6045], ["O", 0.8945, 0.4389, 0.8867], ["O", 0.0441, 0.6049, 0.8542], ["O", 0.9873, 0.3048, 0.9521], ["O", 0.5131, 0.103, 0.7327], ["Ti", 0.6201, 0.9914, 0.7116], ["O", 0.609, 0.8421, 0.8355], ["O", 0.3328, 0.7554, 0.9674], ["O", 0.6233, 0.607, 0.4683], ["O", 0.3855, 0.8729, 0.4758], ["O", 0.2363, 0.9776, 0.7907], ["Al", 0.1008, 0.66, 0.5317], ["Al", 0.0226, 0.2, 0.809], ["O", 0.6916, 0.0072, 0.7724], ["O", 0.5836, 0.1926, 0.8366], ["O", 0.539, 0.0249, 0.8884], ["O", 0.1186, 0.1137, 0.9751], ["O", 0.7953, 0.3421, 0.794], ["Al", 0.0669, 0.3695, 0.6647], ["Al", 0.0969, 0.143, 0.6135], ["Al", 0.3092, 0.4819, 0.7006], ["O", 0.4225, 0.4207, 0.8847], ["O", 0.781, 0.2233, 0.9059], ["Al", 0.6552, 0.3176, 0.8143], ["Al", 0.8924, 0.8873, 0.6755], ["O", 0.1766, 0.7291, 0.4908], ["O", 0.0316, 0.5342, 0.5107], ["O", 0.9051, 0.8563, 0.6202], ["O", 0.9765, 0.06, 0.7937], ["Ti", 0.901, 0.6072, 0.8716], ["O", 0.152, 0.9139, 0.5699], ["O", 0.5651, 0.0328, 0.6524], ["O", 0.2336, 0.5372, 0.9435], ["O", 0.3245, 0.7469, 0.8103], ["O", 0.1141, 0.8736, 0.7282], ["Al", 0.619, 0.1636, 0.6273], ["Al", 0.9382, 0.5935, 0.6917], ["O", 0.0208, 0.3187, 0.7708], ["O", 0.9855, 0.088, 0.5798], ["Al", 0.1867, 0.7127, 0.9484], ["O", 0.687, 0.7976, 0.5084], ["Ti", 0.9993, 0.9161, 0.5586], ["O", 0.1459, 0.885, 0.9446], ["O", 0.1945, 0.0714, 0.8865], ["O", 0.6858, 0.7228, 0.7632], ["Al", 0.2224, 0.2124, 0.8658], ["Al", 0.6193, 0.7114, 0.9206], ["O", 0.981, 0.211, 0.8634], ["Al", 0.3908, 0.8701, 0.6865], ["O", 0.6763, 0.6154, 0.8794], ["O", 0.6996, 0.0334, 0.9636], ["O", 0.6243, 0.4847, 0.633], ["O", 0.3781, 0.0548, 0.5803], ["O", 0.9812, 0.7422, 0.5557], ["O", 0.7923, 0.2208, 0.5245], ["O", 0.6098, 0.076, 0.5756], ["O", 0.9156, 0.7189, 0.9116], ["O", 0.9061, 0.8593, 0.7828], ["O", 0.3132, 0.9914, 0.7092], ["O", 0.3833, 0.884, 0.63], ["Ti", 0.6565, 0.9652, 0.5353], ["O", 0.8206, 0.6693, 0.8228], ["Al", 0.0105, 0.3364, 0.8988], ["Al", 0.7759, 0.3786, 0.5345], ["Al", 0.8357, 0.1247, 0.5692], ["O", 0.6127, 0.6512, 0.9759], ["O", 0.0171, 0.2246, 0.6519], ["Al", 0.3781, 0.7744, 0.9106], ["O", 0.3574, 0.9002, 0.8766], ["O", 0.8874, 0.7529, 0.7046], ["O", 0.091, 0.6249, 0.6967], ["O", 0.202, 0.6297, 0.5715], ["O", 0.3357, 0.2294, 0.5111], ["Al", 0.3415, 0.895, 0.8207], ["Ti", 0.4859, 0.4728, 0.5399], ["O", 0.1327, 0.1247, 0.4786], ["O", 0.9959, 0.9359, 0.5012], ["O", 0.4759, 0.656, 0.9004], ["O", 0.3086, 0.7517, 0.7019], ["Al", 0.1, 0.9518, 0.8954], ["O", 0.5174, 0.8331, 0.9439], ["Ti", 0.1911, 0.2655, 0.7502], ["O", 0.8309, 0.4225, 0.5816], ["O", 0.4517, 0.9955, 0.8016], ["Al", 0.151, 0.0055, 0.6973], ["O", 0.7278, 0.4592, 0.9497], ["O", 0.5003, 0.2613, 0.6084], ["Ti", 0.0805, 0.8954, 0.7883], ["O", 0.8751, 0.555, 0.746], ["O", 0.6101, 0.2588, 0.678], ["Ti", 0.1824, 0.7097, 0.7302], ["O", 0.7166, 0.8394, 0.9152], ["O", 0.3477, 0.2212, 0.7537], ["Ti", 0.5064, 0.2675, 0.7269], ["Al", 0.2683, 0.9599, 0.6028], ["Al", 0.1713, 0.6947, 0.8421], ["O", 0.9468, 0.4308, 0.6907], ["O", 0.0716, 0.6709, 0.9809], ["Al", 0.6136, 0.9521, 0.9291], ["Al", 0.6207, 0.721, 0.5537], ["Al", 0.8343, 0.9926, 0.7948], ["O", 0.5062, 0.6227, 0.5527], ["O", 0.1886, 0.3747, 0.7037], ["Al", 0.3659, 0.0445, 0.8993], ["O", 0.6262, 0.4047, 0.5296], ["O", 0.2645, 0.5478, 0.8403], ["O", 0.3495, 0.0218, 0.9543], ["O", 0.3728, 0.1906, 0.8765], ["O", 0.7756, 0.0365, 0.8456], ["Al", 0.8822, 0.7162, 0.5988], ["O", 0.8473, 0.2314, 0.7171], ["O", 0.3613, 0.4069, 0.5729], ["Al", 0.3651, 0.0597, 0.7572], ["O", 0.3606, 0.3649, 0.9784], ["O", 0.8791, 0.8679, 0.9837], ["O", 0.1112, 0.7278, 0.7865], ["Al", 0.5356, 0.5287, 0.872], ["O", 0.5334, 0.8656, 0.7095], ["Al", 0.2724, 0.4733, 0.8908], ["Al", 0.8631, 0.114, 0.884], ["Al", 0.8668, 0.8567, 0.9259], ["O", 0.2347, 0.7153, 0.8949], ["Ti", 0.3555, 0.2248, 0.5696], ["Al", 0.502, 0.2766, 0.8864], ["Ti", 0.6487, 0.7001, 0.821], ["Al", 0.3641, 0.599, 0.8005], ["O", 0.1159, 0.4318, 0.6182], ["O", 0.7768, 0.9912, 0.6883], ["O", 0.8108, 0.9836, 0.5474], ["O", 0.1801, 0.0332, 0.6411], ["O", 0.853, 0.3925, 0.4812], ["O", 0.5681, 0.3472, 0.7694], ["Al", 0.7591, 0.3714, 0.9064], ["O", 0.138, 0.1405, 0.727], ["Ti", 0.8789, 0.1382, 0.6741]]}, "definitions": "The barrier for holes is the channel's valence edge less the insulator's, and that for electrons is the insulator's conduction edge less the channel's. By our own rule, the glass's valence edge passes over one filled level for every 20 anions, which in oxides usually puts it 0.2 to 0.7 eV under the highest, and with nitrogen can put it further. Its conduction edge passes over up to as many empty levels that are spread over fewer than ten atoms.", "run_times": ["r²SCAN and HSE06 on the channel's crystal in our DFT code (8 atoms): 44 s on 16 vCPUs (Intel Xeon).", "melt, quench and vibrations of the glass with PET-MAD, 6 runs (114 atoms): 2,612 to 3,048 s each on 4 vCPUs (AMD EPYC).", "r²SCAN relaxation of the glass in our DFT code, 6 runs (114 atoms): 104 to 600 s each on 16 vCPUs (AMD EPYC, Intel Xeon).", "levels of the glass in our DFT code, once with HSE06 and twice with dielectric-dependent PBE0, 6 runs (114 atoms): 201 to 953 s each on 16 vCPUs (AMD EPYC).", "melt and quench of the insulator on the channel with PET-MAD, 10 runs (247 atoms): 846 to 2,100 s each on 16 vCPUs (AMD EPYC, Intel Xeon).", "r²SCAN relaxation of the stack in our DFT code, 10 runs (247 atoms): 188 to 564 s each on 16 vCPUs (AMD EPYC, Intel Xeon)."]}